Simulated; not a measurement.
{"formula": "MnNiRuSn", "space_group": "F-43m", "property": "magnetic moments under pressure", "method": {"name": "r²SCAN, from cells of slightly less and more volume with the shape and atoms relaxed, at 0 K", "program": "dft", "known_error": "In our tests of r²SCAN on three strongly magnetic metals, the net moment's fall with pressure was within 12% of the measured one in two of them, but three times too small in YFe₂, and in 29 crystals whose d ln m/d ln V was 1 or more, another meta-GGA found no magnetic order in half, and typically differed by a factor of two in the rest."}, "notes": ["The values leave out spin–orbit coupling.", "The remaining notes are on the crystal's structure and ground state.", "r²SCAN can give a metal moments that are too large, or that the real one lacks, and can choose the wrong order."], "values": {"log_moment_slope_with_log_volume": 0.23, "hydrostatic_bulk_modulus_GPa": 176}, "structure": {"cell": {"a": 6.149}, "sites": [["Mn", "4a", 0, 0, 0], ["Ni", "4c", 0.25, 0.25, 0.25], ["Ru", "4d", 0.75, 0.75, 0.75], ["Sn", "4b", 0.5, 0.5, 0.5]], "relaxed_in": "r²SCAN", "starting_structure": "a calculated one from the Open Quantum Materials Database"}, "ground_state": {"method": "r²SCAN", "program": "dft", "energy_above_hull_meV_per_atom": 23, "magnetic_order": "ferromagnetic"}, "notes_on_the_results": {"notes": ["With 2% less and more volume (steps of 0.02 in ln V), and the shape and atoms relaxed, in the same magnetic order, the pressure changes by +3.70 and −3.36 GPa, which is a bulk modulus of 176 GPa.", "The integral of the spin density's size, which is 1.38 μB per atom, changes by −0.46% when squeezed and by +0.47% when stretched, so d ln m/d ln V is 0.23. The net moment changes by −0.005 and +0.006 μB per formula unit."]}, "run_times": {"this_property": ["r²SCAN relaxation in a fixed cell, 3 runs (4 atoms, 15×15×15 k-mesh, spin-polarised, 1 step): 8 to 10 s each on 16 vCPUs, summing to 26 s."]}}